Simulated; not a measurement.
{"series": "interstitial H in a stack of Al₂O₃ on 4H-SiC(0001), by its depth at interface 1, the Si face, (0001), of 4H-SiC under Al₂O₃", "what_changes": "its depth, and with it the local bonds and strain, and the potential of any built-in field, which in a glass is an accident of this small cell", "about": "These values are gathered from the members' own records, and the series may have further members that aren't given here. A pair of members is compared in the methods that have both. The methods disagree on it if two put it in opposite orders, each by more than any stated margin, and it's otherwise too close to tell if one is within that margin. Signs are counted likewise. A percentage is null where the mean size is within the margin. Agreement between methods doesn't show that they're right.", "quantities": [{"quantity": "the formation energy of charge −1, in eV, with atoms exchanged with their elements and the Fermi level at the valence edge of 4H-SiC"}, {"quantity": "the level 0/−1, in eV over the valence edge of 4H-SiC", "methods_and_checks": ["Plane-wave PAW DFT, with waves that fade out about a cutoff of 510 eV and end at 561, the one k-point (¼, ¼, ¼) and 0.01 eV of Gaussian smearing. The meta-GGA r²SCAN and the screened hybrid HSE06 each relaxed all the atoms, at a fixed lattice. Each cell is a periodic stack of 200 to 350 atoms or so, and a charge's images are corrected for in a model of layered dielectrics. Each charge has the lowest form that a search found near that site with the charge kept at the defect. Where a level lies outside the stack's gap, one of its charges is only metastable, and may lie several eV over a form that gives its carrier to the bands. A layer's band edges are calculated apart, in the same functional on a k-mesh, and lined up by the potential at its inner atoms. They are the bulk material's, and lack a thin layer's confinement, though a monolayer's are those of the lone sheet. A crystal's have r²SCAN's shift from spin–orbit coupling, which nothing else has, and a glass's lie in the tails of its bands. Against 10 measured levels of dangling bonds at Si and SiC under SiO₂, HSE06 was 0.58 eV off on average (28% of the gap). That failed our check, as it did no better between like cases than predicting no change. On Si its +1/0 levels were on average 0.31 eV too low (28%), and its 0/−1 levels 0.13 eV too high (12%). On SiC those of a C adatom over a second-layer C, which may not be the measured centre, were 2.01 eV too high (62%). On the hollow site, which was tried afterwards, its +1/0 level was 0.43 eV too low (13%), and its 0/−1 level 0.92 eV too high (28%). Against 46 measured levels of main-group defects in bulk crystals, placed in the middle of such stacks' channels, HSE06 gave a value for 43, and was 0.13 eV off on average (7% of the gap). That missed our marks, but beat predicting no change between like cases. Against 24 measured levels of transition metals placed likewise, HSE06 was 0.18 eV off on average (13% of the gap). That passed our check. Against 9 measured levels in insulators, which are less surely assigned, HSE06 gave a value for 7, and was 0.54 eV off on average (8% of the insulator's calculated gap), mostly too low. That missed our marks, but beat predicting no change between like cases. Against 36 measured valence offsets at insulators, HSE06 was 0.73 eV off on average (36% of their size), mostly too low. That missed our marks, but beat predicting no change between like cases. HSE06's isotropic hyperfine couplings were a median of 22% from 9 measured ones. That missed our marks, but beat predicting no change between like cases. On Al₂O₃ on 4H-SiC(0001): The disorder of so small a cell leaves a built-in field of about 0.9 V/nm in the film, in HSE06, which shifts its levels with depth."], "members": [{"member": "in charge 0, 4.8 Å into the 4H-SiC from interface 2, the C face, (000-1), of 4H-SiC under Al₂O₃; in charge −1, 4.6 Å into the 4H-SiC from interface 2, the C face, (000-1), of 4H-SiC under Al₂O₃ (started beside C63)", "note": "In HSE06 these two charges are never the lowest together.", "HSE06": 1.19, "HISS": 1.48, "TASK": 0.71, "r²SCAN": 0.8}, {"member": "in charge 0, 5.2 Å into the 4H-SiC from interface 1, the Si face, (0001), of 4H-SiC under Al₂O₃; in charge −1, 5.2 Å into the 4H-SiC from interface 1, the Si face, (0001), of 4H-SiC under Al₂O₃ (started beside C94)", "note": "In HSE06 these two charges are never the lowest together.", "HSE06": 1.11, "HISS": 1.39, "TASK": 0.7, "r²SCAN": 0.76}, {"member": "in charge 0, 2.5 Å into the 4H-SiC from interface 1, the Si face, (0001), of 4H-SiC under Al₂O₃; in charge −1, 2.7 Å into the 4H-SiC from interface 1, the Si face, (0001), of 4H-SiC under Al₂O₃ (started beside C124)", "note": "In HSE06 these two charges are never the lowest together.", "HSE06": 1.28, "HISS": 1.59, "TASK": 0.82, "r²SCAN": 0.89}, {"member": "in charge 0, 4.9 Å into the amorphous Al₂O₃ from interface 1, the Si face, (0001), of 4H-SiC under Al₂O₃; in charge −1, 2.9 Å into the amorphous Al₂O₃ from interface 1, the Si face, (0001), of 4H-SiC under Al₂O₃ (started beside O271)", "note": "In HSE06 these two charges are never the lowest together.", "HSE06": 0.19, "HISS": 0.35, "TASK": 0.35, "r²SCAN": 0.03}, {"member": "in charge 0, 3.7 Å into the amorphous Al₂O₃ from interface 1, the Si face, (0001), of 4H-SiC under Al₂O₃; in charge −1, 5.2 Å into the amorphous Al₂O₃ from interface 1, the Si face, (0001), of 4H-SiC under Al₂O₃ (started beside O211)", "note": "In HSE06 these two charges are never the lowest together.", "HSE06": 0.45, "HISS": 0.75, "TASK": 0.15, "r²SCAN": 0.12}], "agreement": {"margin": 0.05, "HISS against HSE06": {"on_each_member's_sign": {"agree": 5, "disagree": 0}, "on_each_pair's_order": {"agree": 10, "disagree": 0}, "mean_difference": 0.268, "mean_absolute_difference_as_percent_of_the_mean_size": 31.8, "mean_absolute_difference_in_changes_between_members_as_percent_of_their_mean_size": 11.0}, "TASK against HSE06": {"on_each_member's_sign": {"agree": 5, "disagree": 0}, "on_each_pair's_order": {"agree": 8, "disagree": 1, "too_close_to_tell": 1}, "mean_difference": -0.298, "mean_absolute_difference_as_percent_of_the_mean_size": 42.9, "mean_absolute_difference_in_changes_between_members_as_percent_of_their_mean_size": 49.3}, "r²SCAN against HSE06": {"on_each_member's_sign": {"agree": 4, "disagree": 0, "too_close_to_tell": 1}, "on_each_pair's_order": {"agree": 9, "disagree": 0, "too_close_to_tell": 1}, "mean_difference": -0.324, "mean_absolute_difference_as_percent_of_the_mean_size": 38.4, "mean_absolute_difference_in_changes_between_members_as_percent_of_their_mean_size": 17.8}}}, {"quantity": "the formation energy of charge 0, in eV, with atoms exchanged with their elements"}, {"quantity": "the level +1/−1, in eV over the valence edge of 4H-SiC", "methods_and_checks": ["Plane-wave PAW DFT, with waves that fade out about a cutoff of 510 eV and end at 561, the one k-point (¼, ¼, ¼) and 0.01 eV of Gaussian smearing. The meta-GGA r²SCAN and the screened hybrid HSE06 each relaxed all the atoms, at a fixed lattice. Each cell is a periodic stack of 200 to 350 atoms or so, and a charge's images are corrected for in a model of layered dielectrics. Each charge has the lowest form that a search found near that site with the charge kept at the defect. Where a level lies outside the stack's gap, one of its charges is only metastable, and may lie several eV over a form that gives its carrier to the bands. A layer's band edges are calculated apart, in the same functional on a k-mesh, and lined up by the potential at its inner atoms. They are the bulk material's, and lack a thin layer's confinement, though a monolayer's are those of the lone sheet. A crystal's have r²SCAN's shift from spin–orbit coupling, which nothing else has, and a glass's lie in the tails of its bands. Against 10 measured levels of dangling bonds at Si and SiC under SiO₂, HSE06 was 0.58 eV off on average (28% of the gap). That failed our check, as it did no better between like cases than predicting no change. On Si its +1/0 levels were on average 0.31 eV too low (28%), and its 0/−1 levels 0.13 eV too high (12%). On SiC those of a C adatom over a second-layer C, which may not be the measured centre, were 2.01 eV too high (62%). On the hollow site, which was tried afterwards, its +1/0 level was 0.43 eV too low (13%), and its 0/−1 level 0.92 eV too high (28%). Against 46 measured levels of main-group defects in bulk crystals, placed in the middle of such stacks' channels, HSE06 gave a value for 43, and was 0.13 eV off on average (7% of the gap). That missed our marks, but beat predicting no change between like cases. Against 24 measured levels of transition metals placed likewise, HSE06 was 0.18 eV off on average (13% of the gap). That passed our check. Against 9 measured levels in insulators, which are less surely assigned, HSE06 gave a value for 7, and was 0.54 eV off on average (8% of the insulator's calculated gap), mostly too low. That missed our marks, but beat predicting no change between like cases. Against 36 measured valence offsets at insulators, HSE06 was 0.73 eV off on average (36% of their size), mostly too low. That missed our marks, but beat predicting no change between like cases. HSE06's isotropic hyperfine couplings were a median of 22% from 9 measured ones. That missed our marks, but beat predicting no change between like cases. On Al₂O₃ on 4H-SiC(0001): The disorder of so small a cell leaves a built-in field of about 0.9 V/nm in the film, in HSE06, which shifts its levels with depth."], "members": [{"member": "in charge +1, 5.6 Å into the 4H-SiC from interface 2, the C face, (000-1), of 4H-SiC under Al₂O₃; in charge −1, 4.6 Å into the 4H-SiC from interface 2, the C face, (000-1), of 4H-SiC under Al₂O₃ (started beside C63)", "HSE06": 1.78, "HISS": 2.13, "TASK": 1.44, "r²SCAN": 1.36}, {"member": "in charge +1, 4.6 Å into the 4H-SiC from interface 1, the Si face, (0001), of 4H-SiC under Al₂O₃; in charge −1, 5.2 Å into the 4H-SiC from interface 1, the Si face, (0001), of 4H-SiC under Al₂O₃ (started beside C94)", "HSE06": 1.8, "HISS": 2.15, "TASK": 1.45, "r²SCAN": 1.38}, {"member": "in charge +1, 0.3 Å into the 4H-SiC from interface 1, the Si face, (0001), of 4H-SiC under Al₂O₃; in charge −1, 2.7 Å into the 4H-SiC from interface 1, the Si face, (0001), of 4H-SiC under Al₂O₃ (started beside C124)", "HSE06": 2.03, "HISS": 2.41, "TASK": 1.71}, {"member": "in charge +1, 1.2 Å into the amorphous Al₂O₃ from interface 1, the Si face, (0001), of 4H-SiC under Al₂O₃; in charge −1, 2.8 Å into the amorphous Al₂O₃ from interface 1, the Si face, (0001), of 4H-SiC under Al₂O₃ (started beside O156)", "note": "In HSE06 these atoms have left their sites in the clean stack, by up to 1.6 Å: in charge −1, Al197. The energies and levels of such a charge include that rearrangement.", "HSE06": 2.54, "HISS": 2.89, "TASK": 2.09, "r²SCAN": 2.04}, {"member": "in charge +1, 2.0 Å into the amorphous Al₂O₃ from interface 1, the Si face, (0001), of 4H-SiC under Al₂O₃; in charge −1, 3.0 Å into the amorphous Al₂O₃ from interface 1, the Si face, (0001), of 4H-SiC under Al₂O₃ (started beside O278)", "note": "In charge −1 the atoms ended in different forms in HSE06 and r²SCAN, so part of their difference is one of structure.", "HSE06": 2.41, "HISS": 2.74, "TASK": 2.05, "r²SCAN": 1.87}, {"member": "in charge +1, 1.2 Å into the amorphous Al₂O₃ from interface 1, the Si face, (0001), of 4H-SiC under Al₂O₃; in charge −1, 5.2 Å into the amorphous Al₂O₃ from interface 1, the Si face, (0001), of 4H-SiC under Al₂O₃ (started beside O211)", "HSE06": 2.25, "HISS": 2.6, "TASK": 1.9, "r²SCAN": 1.76}, {"member": "in charge +1, 4.0 Å into the amorphous Al₂O₃ from interface 1, the Si face, (0001), of 4H-SiC under Al₂O₃; in charge −1, 2.9 Å into the amorphous Al₂O₃ from interface 1, the Si face, (0001), of 4H-SiC under Al₂O₃ (started beside O271)", "HSE06": 1.94, "HISS": 2.19, "TASK": 1.81, "r²SCAN": 1.5}]}, {"quantity": "the level +1/0, in eV over the valence edge of 4H-SiC", "methods_and_checks": ["Plane-wave PAW DFT, with waves that fade out about a cutoff of 510 eV and end at 561, the one k-point (¼, ¼, ¼) and 0.01 eV of Gaussian smearing. The meta-GGA r²SCAN and the screened hybrid HSE06 each relaxed all the atoms, at a fixed lattice. Each cell is a periodic stack of 200 to 350 atoms or so, and a charge's images are corrected for in a model of layered dielectrics. Each charge has the lowest form that a search found near that site with the charge kept at the defect. Where a level lies outside the stack's gap, one of its charges is only metastable, and may lie several eV over a form that gives its carrier to the bands. A layer's band edges are calculated apart, in the same functional on a k-mesh, and lined up by the potential at its inner atoms. They are the bulk material's, and lack a thin layer's confinement, though a monolayer's are those of the lone sheet. A crystal's have r²SCAN's shift from spin–orbit coupling, which nothing else has, and a glass's lie in the tails of its bands. Against 10 measured levels of dangling bonds at Si and SiC under SiO₂, HSE06 was 0.58 eV off on average (28% of the gap). That failed our check, as it did no better between like cases than predicting no change. On Si its +1/0 levels were on average 0.31 eV too low (28%), and its 0/−1 levels 0.13 eV too high (12%). On SiC those of a C adatom over a second-layer C, which may not be the measured centre, were 2.01 eV too high (62%). On the hollow site, which was tried afterwards, its +1/0 level was 0.43 eV too low (13%), and its 0/−1 level 0.92 eV too high (28%). Against 46 measured levels of main-group defects in bulk crystals, placed in the middle of such stacks' channels, HSE06 gave a value for 43, and was 0.13 eV off on average (7% of the gap). That missed our marks, but beat predicting no change between like cases. Against 24 measured levels of transition metals placed likewise, HSE06 was 0.18 eV off on average (13% of the gap). That passed our check. Against 9 measured levels in insulators, which are less surely assigned, HSE06 gave a value for 7, and was 0.54 eV off on average (8% of the insulator's calculated gap), mostly too low. That missed our marks, but beat predicting no change between like cases. Against 36 measured valence offsets at insulators, HSE06 was 0.73 eV off on average (36% of their size), mostly too low. That missed our marks, but beat predicting no change between like cases. HSE06's isotropic hyperfine couplings were a median of 22% from 9 measured ones. That missed our marks, but beat predicting no change between like cases. On Al₂O₃ on 4H-SiC(0001): The disorder of so small a cell leaves a built-in field of about 0.9 V/nm in the film, in HSE06, which shifts its levels with depth."], "members": [{"member": "in charge +1, 5.6 Å into the 4H-SiC from interface 2, the C face, (000-1), of 4H-SiC under Al₂O₃; in charge 0, 4.8 Å into the 4H-SiC from interface 2, the C face, (000-1), of 4H-SiC under Al₂O₃ (started beside C63)", "note": "In HSE06 these two charges are never the lowest together.", "HSE06": 2.37, "HISS": 2.77, "r²SCAN": 1.91}, {"member": "in charge +1, 4.6 Å into the 4H-SiC from interface 1, the Si face, (0001), of 4H-SiC under Al₂O₃; in charge 0, 5.2 Å into the 4H-SiC from interface 1, the Si face, (0001), of 4H-SiC under Al₂O₃ (started beside C94)", "note": "In HSE06 these two charges are never the lowest together.", "HSE06": 2.48, "HISS": 2.92, "TASK": 2.2, "r²SCAN": 2.0}, {"member": "in charge +1, 0.3 Å into the 4H-SiC from interface 1, the Si face, (0001), of 4H-SiC under Al₂O₃; in charge 0, 2.5 Å into the 4H-SiC from interface 1, the Si face, (0001), of 4H-SiC under Al₂O₃ (started beside C124)", "note": "In HSE06 these two charges are never the lowest together.", "HSE06": 2.78, "HISS": 3.22, "TASK": 2.61, "r²SCAN": 2.32}, {"member": "in charge +1, 1.2 Å into the amorphous Al₂O₃ from interface 1, the Si face, (0001), of 4H-SiC under Al₂O₃; in charge 0, 3.7 Å into the amorphous Al₂O₃ from interface 1, the Si face, (0001), of 4H-SiC under Al₂O₃ (started beside O211)", "note": "In HSE06 these two charges are never the lowest together.", "HSE06": 4.06, "HISS": 4.44, "TASK": 3.65, "r²SCAN": 3.4}, {"member": "in charge +1, 4.0 Å into the amorphous Al₂O₃ from interface 1, the Si face, (0001), of 4H-SiC under Al₂O₃; in charge 0, 4.9 Å into the amorphous Al₂O₃ from interface 1, the Si face, (0001), of 4H-SiC under Al₂O₃ (started beside O271)", "note": "In HSE06 these two charges are never the lowest together.", "TASK": 3.28}]}, {"quantity": "the formation energy of charge +1, in eV, with atoms exchanged with their elements and the Fermi level at the valence edge of 4H-SiC"}]}